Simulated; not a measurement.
{"subject": "Segregation of S in place of Ru to the Σ7 (321)[-111] symmetric tilt boundary of RuAl (CsCl type)", "series": ["Guests in place of Ru at the Σ7 (321)[-111] symmetric tilt boundary of RuAl (CsCl type), in which the guest changes", "S in place of Ru at the grain boundaries of RuAl (CsCl type), in which the boundary changes"], "method": "Plane-wave PAW r²SCAN, at a cutoff of 450 eV, with no spin–orbit coupling, zero-point energy or entropy. The periodic cell has 180 sites and one guest for every 1.00 nm² of the boundary, 9.4 Å from its images. Its size is fixed, and its second boundary, whose atoms are held, is 12.2 Å away. The learned potential PET-MAD proposed forms at the boundary from 52 starts. r²SCAN relaxed 10 of those forms, mostly the likeliest to be lowest. The perfect crystal, in a cell of 128 sites, was searched likewise. Throughout, the perfect crystal included, the guest replaces one Ru atom. It may prefer another sort of site, which isn't compared here. A guest beside a vacancy wasn't tried, and a large one may lie lower there. Relaxations ran to 0.015 eV/Å, looser than the program's default, on 4 k-points with a Gaussian smearing of 0.25 eV. Each energy is a single point on 23 k-points, at a smearing of 0.15 eV, with a search for lower electronic states, extrapolated to no smearing. In those the program solves a few k-points and interpolates to the rest, which isn't its default, and the search's trials take a coarser mesh. The other cells' meshes are about as dense. The other methods are such single points on r²SCAN's lowest structures, scaled to their own volume of RuAl: PBEsol (360 eV, lengths × 0.9975) and RPBE (360 eV, lengths × 1.0131). Neighbours are an element's atoms up to 1.25 times as far as its nearest. A segregation energy is a form's energy less that of the guest's lowest form in the perfect crystal, so a negative one means that the boundary binds it. Whether the guest would dissolve or precipitate isn't tested.", "known_errors": "In our tests on 6 cases in conducting compounds, twice the area moved the lowest segregation energy by 0.03 eV on average (3% of the mean size, and at most 0.05 eV), and the change in the work of separation by 0.02 eV on average (2% of the mean size, and at most 0.03 eV). Harder searches on other potentials found a form over 0.05 eV lower, in the bulk or at the boundary, in 1 of 20 random cases, and on the faces in 1 of 20. The wider cells were of NiAl, RuAl and TiN, the searches were in those, ZrN and TaN, and neither had a silicide or an antisite.", "lab_check": "Too few measurements could be compared to pass or fail our segregation energies in conducting compounds. Against the only one, a loosely measured free energy in NiAl, r²SCAN bound the guest too strongly, by 438% of the measured size.", "clean_boundary": {"method": "r²SCAN", "crystal": "CsCl type", "sigma": 7, "disorientation_deg": 38.21, "energy_J_m2": 1.542, "excess_volume_A": 0.24, "work_of_separation_J_m2": 3.82, "roomiest_hole_radius_A": 1.94, "roomiest_hole_radius_in_the_bulk_A": 1.67, "repeat_in_coincidence_cells": 1, "found_by": "A search of 764 trials on interatomic potentials, ranked by the learned PET-MAD, varied the grains' slide, the boundary's number of atoms and its repeat, at the crystal's composition. r²SCAN relaxed the lowest candidates, and this is the lowest of those that ended soundly, or the simplest that ties with it."}, "in_the_perfect_crystal": [{"form": "in place of Ru", "r²SCAN": {"site_without_the_guest": {"neighbours": "8 Al at a mean 2.58 Å and 6 Ru at a mean 2.98 Å", "Voronoi_volume_A3": 13.3}, "guest_off_that_site_A": 0.57, "guest_to_neighbours_A": {"Al": [2.34, 2.62, 2.62, 2.62, 2.91, 2.91, 2.92], "Ru": [2.57, 2.58, 2.58]}, "guest_Voronoi_volume_A3": 14.4, "largest_move_of_the_host_A": 0.32, "guest_Bader_charge_e": -1.23}}], "at_the_boundary": [{"form": "in place of Ru, on the plane (the roomiest site)", "such_places_per_nm2": 3.0, "r²SCAN": {"site_without_the_guest": {"neighbours": "8 Al at a mean 2.74 Å and 7 Ru at a mean 3.22 Å", "Voronoi_volume_A3": 15.6}, "guest_off_that_site_A": 0.82, "guest_to_neighbours_A": {"Ru": [2.33, 2.33], "Al": [2.43, 2.45, 2.53, 3.01, 3.03]}, "guest_Voronoi_volume_A3": 16.0, "largest_move_of_the_host_A": 0.2, "guest_Bader_charge_e": -1.28, "segregation_energy_eV": -1.43}}, {"form": "off its site, 1.2 Å from the plane, with one Ru site left empty 1.7 Å away", "such_places_per_nm2": 3.0, "r²SCAN": {"site_without_the_guest": {"neighbours": "7 Al at a mean 2.58 Å and 5 Ru at a mean 2.89 Å", "Voronoi_volume_A3": 13.6}, "guest_off_that_site_A": 1.73, "guest_to_neighbours_A": {"Al": [2.29, 2.34, 2.46], "Ru": [2.32, 2.4, 2.45, 2.5]}, "guest_Voronoi_volume_A3": 13.7, "largest_move_of_the_host_A": 0.56, "guest_Bader_charge_e": -1.32, "segregation_energy_eV": -1.38}}, {"form": "in place of Ru, 1.1 Å from the plane", "such_places_per_nm2": 3.0, "r²SCAN": {"site_without_the_guest": {"neighbours": "7 Al at a mean 2.57 Å and 6 Ru at a mean 2.92 Å", "Voronoi_volume_A3": 13.4}, "guest_off_that_site_A": 1.05, "guest_to_neighbours_A": {"Al": [2.35, 2.45, 2.84, 2.86], "Ru": [2.35, 2.38, 2.44]}, "guest_Voronoi_volume_A3": 14.6, "largest_move_of_the_host_A": 0.87, "guest_Bader_charge_e": -1.19, "segregation_energy_eV": -1.31}}, {"form": "off its site, 0.9 Å from the plane, with one Ru site (the tightest) left empty 1.9 Å away", "such_places_per_nm2": 3.0, "r²SCAN": {"site_without_the_guest": {"neighbours": "7 Al at a mean 2.55 Å and 5 Ru at a mean 2.84 Å", "Voronoi_volume_A3": 13.1}, "guest_off_that_site_A": 1.87, "guest_to_neighbours_A": {"Ru": [2.23, 2.33, 2.38], "Al": [2.23, 2.28]}, "guest_Voronoi_volume_A3": 14.2, "largest_move_of_the_host_A": 0.55, "guest_Bader_charge_e": -1.25, "segregation_energy_eV": -1.29}}, {"form": "in place of Ru, 0.9 Å from the plane", "such_places_per_nm2": 3.0, "r²SCAN": {"site_without_the_guest": {"neighbours": "7 Al at a mean 2.59 Å and 6 Ru at a mean 2.94 Å", "Voronoi_volume_A3": 13.8}, "guest_off_that_site_A": 0.86, "guest_to_neighbours_A": {"Al": [2.34, 2.48, 2.71, 2.88], "Ru": [2.38, 2.41, 2.51]}, "guest_Voronoi_volume_A3": 14.7, "largest_move_of_the_host_A": 0.45, "guest_Bader_charge_e": -1.23, "segregation_energy_eV": -1.26}}, {"form": "in place of Ru, 1.3 Å from the plane", "such_places_per_nm2": 3.0, "r²SCAN": {"site_without_the_guest": {"neighbours": "7 Al at a mean 2.59 Å and 6 Ru at a mean 3.05 Å", "Voronoi_volume_A3": 14.2}, "guest_off_that_site_A": 1.46, "guest_to_neighbours_A": {"Al": [2.3, 2.51, 2.55], "Ru": [2.43, 2.5, 2.5, 2.52]}, "guest_Voronoi_volume_A3": 14.8, "largest_move_of_the_host_A": 0.54, "guest_Bader_charge_e": -1.27, "segregation_energy_eV": -1.04}}], "lowest_form": {"segregation_energy_eV": {"r²SCAN": -1.43, "PBEsol": -1.45, "RPBE": -1.4}, "agreement": "The methods agree on the sign. In r²SCAN, PBEsol and RPBE the boundary binds the guest. They span 0.05 eV, or 3% of the largest."}, "cohesion": {"method": "The cell is parted at the weakest cut that was found for the clean boundary (others may be as weak) by 13 Å of vacuum, with a dipole correction, and relaxed. The change in the work of separation is the guest's energy on the faces less that in its lowest form at the boundary (Rice and Wang's measure), so a positive one strengthens it and a negative one embrittles it. This is ideal brittle parting, with no plasticity, and it matters only as far as the guest gathers there. r²SCAN relaxed 4 of the potential's forms on the faces.", "lab_check": "Too few measurements could be compared to pass or fail our changes to cohesion in conducting compounds. r²SCAN had the right sign for 0 of 2 guests that mechanical tests find to strengthen NiAl's boundaries, or for 2 of 2 with the guest left where the cut finds it. No other compound was checked.", "doubts": ["Some of these results are doubtful; see the notes after them."], "with_the_guest_in_its_lowest_form_on_or_just_under_either_face": {"form": "0.5 Å beyond the outermost plane of a face that ends in Al and Ru, with one Ru site left empty 2.4 Å away", "r²SCAN": {"site_without_the_guest": {"neighbours": "5 Al at a mean 2.59 Å and 3 Ru at a mean 2.79 Å"}, "guest_off_that_site_A": 2.36, "guest_to_neighbours_A": {"Ru": [2.28, 2.32], "Al": [2.38]}, "largest_move_of_the_host_A": 0.26, "guest_Bader_charge_e": -0.85, "change_in_work_function_eV": 0.08, "segregation_energy_eV": -4.03}, "change_in_work_of_separation_eV_per_guest": {"r²SCAN": -2.6, "PBEsol": -2.54, "RPBE": -2.45}, "at_this_coverage": {"r²SCAN": {"J_m2": -0.42, "percent_of_the_clean_work": -10.9}}, "agreement": "The methods agree on the sign. In r²SCAN, PBEsol and RPBE it lowers the work of separation of the boundary. They span 0.15 eV, or 6% of the largest."}, "with_the_guest_left_where_that_cut_finds_it": {"form": "0.5 Å beyond the outermost plane of a face that ends in Al and Ru, with one Ru site left empty 2.4 Å away", "r²SCAN": {"site_without_the_guest": {"neighbours": "6 Al at a mean 2.58 Å and 4 Ru at a mean 2.93 Å"}, "guest_off_that_site_A": 2.37, "guest_to_neighbours_A": {"Ru": [2.3, 2.32], "Al": [2.41]}, "largest_move_of_the_host_A": 0.17, "guest_Bader_charge_e": -0.84, "change_in_work_function_eV": 0.06, "segregation_energy_eV": -3.11}, "change_in_work_of_separation_eV_per_guest": {"r²SCAN": -1.68, "PBEsol": -1.58, "RPBE": -1.63}, "at_this_coverage": {"r²SCAN": {"J_m2": -0.27, "percent_of_the_clean_work": -7.1}}, "agreement": "The methods agree on the sign. In r²SCAN, PBEsol and RPBE it lowers the work of this parting, which isn't the easiest. They span 0.10 eV, or 6% of the largest."}, "notes_on_the_results": {"doubts": ["In r²SCAN, on the faces, the cell without the guest is magnetic, which may be an artefact."]}}, "structure": {"about": "The lowest form at the boundary, relaxed in r²SCAN, in Å, from the guest outwards. The boundary is normal to z.", "cell": [[8.611, -6.444, 0.0], [6.889, 6.444, 0.0], [0.0, 0.0, 24.395]], "atoms": "S 0.00 0.00 0.00; Ru -1.29 -1.36 1.39; Ru -1.23 -1.45 -1.35; Al -2.34 0.65 -0.12; Al 1.33 -1.38 1.53; Al 1.36 -1.54 -1.47; Al -0.35 2.99 0.03; Al -0.36 0.33 -2.99; Al -0.40 0.46 3.03; Al 3.06 0.75 -0.08; Ru 0.45 -3.35 0.08; Al 1.19 2.62 -2.24; Ru -1.41 2.59 -2.15; Ru 2.26 0.34 -2.88; Ru 2.22 0.49 2.92; Al 1.10 2.76 2.32; Ru 2.16 3.12 0.05; Ru -1.48 2.73 2.22; Al -2.11 -3.30 0.04; Ru -2.94 0.37 -2.82; Ru -2.97 0.50 2.84; Ru 0.38 -1.86 3.78; Ru 0.42 -1.99 -3.73; Ru -2.94 3.08 0.07; Ru 3.86 -1.31 1.33; Ru 3.89 -1.40 -1.31; Al -3.85 -1.45 -1.39; Al -3.91 -1.34 1.42; Al -0.62 -3.72 2.29; Al -0.54 -3.85 -2.19; Al 3.08 -3.30 0.04; Al -2.17 -2.01 -3.71; Al -2.22 -1.87 3.77; Ru 1.99 -3.76 2.19; Ru -4.83 0.71 -0.03; Ru 2.07 -3.90 -2.11; Ru 3.77 2.56 -2.11; Ru 0.41 2.15 -4.55; Ru 3.70 2.67 2.20; Al 2.96 -1.88 3.77; Ru 0.35 2.29 4.61; Ru 0.47 4.98 -1.29; Al 3.01 -2.03 -3.72; Al -4.01 2.61 -2.18; Ru 0.41 5.08 1.31; Al -4.09 2.74 2.27; Al 1.32 -0.14 -5.27; Ru -1.29 -0.16 -5.29; Al 1.26 0.00 5.32; Al -2.19 2.14 -4.58; Ru -1.34 -0.02 5.34; Al -2.14 5.00 -1.36; Al 4.80 0.44 2.90; Al 4.84 0.34 -2.85; Al -2.25 2.27 4.64; Ru 5.59 0.74 -0.05; Al -2.19 5.13 1.41; Al -0.44 4.45 -3.71; Al 2.99 2.17 -4.56; Al 1.25 -5.75 -0.14; Al 2.92 2.31 4.64; Al -0.48 4.59 3.75; Al -5.52 0.32 -2.83; Al -5.56 0.43 2.87; Al 1.20 -4.16 4.61; Ru -4.74 -1.98 -3.71; Ru -4.78 -1.84 3.75; Ru -1.38 -4.18 4.59; Al 1.26 -4.30 -4.54; Ru -1.32 -4.31 -4.52; Al -3.85 -0.14 -5.25; Ru 3.89 -0.15 -5.25; Ru 3.83 -0.02 5.31; Al -3.90 0.00 5.30; Al -0.49 -2.32 6.15; Al -0.44 -2.46 -6.10; Ru 0.47 -5.97 2.84; Ru 0.50 -6.11 -2.81; Ru 2.09 -2.32 6.14; Ru -4.76 2.13 -4.52; Ru 2.14 -2.46 -6.09; Ru 5.55 -1.86 3.75; Ru 5.59 -1.99 -3.69; Ru -4.83 2.26 4.57; Al -0.49 1.68 -6.94; Ru -3.02 -2.45 -6.09; Al -0.54 1.83 6.98; Ru -3.08 -2.30 6.15; Ru -1.30 3.99 -6.09; Al 1.28 4.00 -6.09; Ru 2.12 1.68 -6.93; Al 1.23 4.14 6.14; Ru 2.06 1.83 6.99; Ru -1.36 4.14 6.14; Ru 0.45 -0.60 -7.64; Ru 0.38 -0.45 7.71; Ru -3.06 1.68 -6.93; Ru -3.11 1.83 6.99; Al -2.13 -0.61 -7.63; Al -2.20 -0.46 7.71; Al 4.67 -2.32 6.13; Al 4.73 -2.46 -6.08; Al 3.04 -0.61 -7.61; Al 2.97 -0.46 7.69; Ru -6.44 -0.15 -5.24; Al 6.43 -0.01 5.29; Al 6.48 -0.15 -5.24; Ru 0.34 -4.62 6.97; Ru -6.50 -0.01 5.30; Ru 0.39 -4.76 -6.92; Al 4.68 1.68 -6.93; Al 4.63 1.83 6.98; Ru -4.72 -0.59 -7.64; Al 1.22 -2.75 8.52; Al 1.27 -2.93 -8.46; Ru -1.37 -2.77 8.52; Ru -1.32 -2.93 -8.48; Ru -4.79 -0.45 7.70; Al -5.65 1.67 -6.93; Ru 0.40 3.52 -8.48; Al -5.70 1.82 6.97; Ru 0.35 3.68 8.52; Al -2.17 3.52 -8.46; Al 1.18 1.21 -9.34; Ru 5.54 -0.45 7.69; Ru 5.62 -0.60 -7.63; Al 1.13 1.35 9.38; Al -2.23 3.70 8.52; Ru -1.41 1.18 -9.39; Al -0.40 5.84 -7.61; Ru -1.44 1.37 9.40; Al 3.00 3.52 -8.46; Ru 3.79 -2.77 8.52; Al -0.48 5.98 7.68; Ru 3.85 -2.93 -8.47; Al -3.95 -2.75 8.52; Al -0.29 -1.07 -9.91; Al -0.42 -0.90 10.02; Ru 3.76 1.18 -9.38; Ru 3.73 1.36 9.39; Al -3.99 1.21 -9.34; Al -4.04 1.35 9.38; Ru 2.26 -1.07 -10.02; Ru 2.14 -0.89 10.10; Ru -2.91 -1.07 -10.02; Ru -3.03 -0.89 10.10; Al -0.59 -5.09 9.37; Al -0.54 -5.23 -9.33; Ru 2.00 -5.08 9.39; Ru 2.04 -5.27 -9.39; Al 4.88 -1.07 -9.91; Al 4.74 -0.90 10.02; Al -0.46 2.97 -10.79; Al -0.56 3.16 10.83; Al -5.46 -1.07 -9.91; Ru 0.27 -3.29 10.90; Ru 0.37 -3.43 -10.88; Ru -1.19 5.37 -10.01; Ru 2.09 3.01 -10.88; Al -5.59 -0.89 10.02; Ru 2.00 3.15 10.90; Al -2.28 -3.28 10.83; Al -2.18 -3.47 -10.79; Ru -1.31 5.56 10.09; Al 2.88 -3.28 10.83; Ru -3.07 3.01 -10.88; Al 2.99 -3.47 -10.79; Ru -3.17 3.15 10.90; Ru 0.37 0.97 12.12; Al -2.22 1.01 12.00; Ru -1.40 -1.38 -12.10; Al 1.15 -1.43 -12.16; Al 2.95 1.01 12.00; Ru 3.77 -1.38 -12.10; Al -4.02 -1.43 -12.16; Ru -4.80 0.97 12.12; Ru 0.32 5.06 -12.10; Al 1.22 -5.44 12.00; Al -2.29 5.02 -12.16; Ru 5.53 0.97 12.12"}, "run_times": ["relaxations with the learned potential PET-MAD, which propose the guest's sites, 3 runs (128 to 180 atoms): 57 to 363 s each on 16 vCPUs (AMD EPYC, Intel Xeon).", "r²SCAN relaxation, 20 runs (128 to 180 atoms): 93 to 795 s each on 8 vCPUs (AMD EPYC, Intel Xeon).", "r²SCAN single point, with a search for lower electronic states, in the DFT code, 3 runs (128 to 180 atoms): 162 to 920 s each on 16 vCPUs (AMD EPYC, AMD EPYC 9755).", "PBEsol stresses of the perfect crystal, for its lattice, in the DFT code (2 atoms): 5 s on 16 vCPUs (AMD EPYC).", "PBEsol single point, with a search for lower electronic states, in the DFT code (128 atoms): 126 s on 16 vCPUs (Intel Xeon).", "PBEsol single point, with a search for lower electronic states, in the DFT code, 5 runs (128 to 180 atoms): 17 to 31 s each on one H200.", "RPBE stresses of the perfect crystal, for its lattice, in the DFT code (2 atoms): 5 s on 16 vCPUs (AMD EPYC).", "RPBE single point, with a search for lower electronic states, in the DFT code (128 atoms): 125 s on 16 vCPUs (AMD EPYC).", "RPBE single point, with a search for lower electronic states, in the DFT code, 2 runs (128 to 180 atoms): 21 to 43 s each on one H100.", "r²SCAN single point, with a search for lower electronic states, in the DFT code, 8 runs (180 atoms): 38 to 51 s each on one H200.", "RPBE single point, with a search for lower electronic states, in the DFT code, 4 runs (180 atoms): 19 to 40 s each on one H200.", "r²SCAN relaxation (180 atoms): 804 s on 16 vCPUs (AMD EPYC).", "r²SCAN relaxation, 3 runs (180 atoms): 28 to 44 s each on one H200.", "r²SCAN relaxation, 2 runs (180 atoms): 37 to 43 s each on one H100.", "r²SCAN single point, with a search for lower electronic states, in the DFT code (180 atoms): 65 s on one H100.", "PBEsol single point, with a search for lower electronic states, in the DFT code (180 atoms): 31 s on one H100."]}